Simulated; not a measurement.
{"formula": "LaCuO3", "space_group": "Ama2", "property": "spontaneous polarisation and its reversal", "method": {"name": "r²SCAN, with a search for a non-polar structure from which the Berry phase could be followed, at 0 K", "program": "The DFT code, with our own scripts for that search", "known_error": "In our tests on eight crystals a second program repeated the reference's energy within about 4 meV per atom, but those references all had sound paths to their crystals, and lay less than 200 meV per atom above them."}, "notes": ["The reference was relaxed with its symmetry held, and is given with its own axes, origin and order of sites.", "The search went on to far references, which take a large shear, or a shift of over 1.2 Å for some atom or 0.56 Å as a root mean square.", "Of two far references that were found, DFT was given only the one that a learned potential, PET-OMat, chose after relaxing each itself. No value here is the potential's.", "The remaining notes are on the crystal's structure and ground state.", "In our tests on oxides and fluorides of Cu or Ag that is beyond divalent, the gap in r²SCAN was typically 45 to 65% narrower than HSE06's, which may itself be too wide."], "caution": "Some of these results are doubtful; see the notes after them.", "values": {"spontaneous_polarisation_μC_per_cm2": null, "switching_barrier_upper_bound_meV_per_atom": null, "polar_well_depth_upper_bound_meV_per_atom": null, "ideal_switching_field_upper_bound_MV_per_cm": null, "reference_energy_above_the_crystal_meV_per_atom": 439, "reference_structure": {"space_group": "Cmcm", "cell": {"a": 3.75, "b": 13.183, "c": 5.52}, "sites": [["La", "4c", 0, 0.1592, 0.25], ["Cu", "4c", 0, 0.4301, 0.25], ["O", "4a", 0, 0, 0], ["O", "8f", 0, 0.3323, 0.0228]]}}, "structure": {"cell": {"a": 5.423, "b": 12.742, "c": 4.024}, "sites": [["La", "4b", 0.25, 0.1642, 0], ["Cu", "4b", 0.25, 0.4239, 0.1439], ["O", "4a", 0, 0, 0.8568], ["O", "8c", 0.0178, 0.3345, 0.9909]], "relaxed_in": "r²SCAN", "starting_structure": "a calculated one from the Alexandria database"}, "ground_state": {"method": "r²SCAN", "program": "dft", "energy_above_hull_meV_per_atom": 23, "magnetic_order": "none"}, "notes_on_the_results": {"notes": ["No polarisation or barrier is given. The reference is a non-polar structure halfway to the reversed crystal, but it has no gap, or one under 0.15 eV, in r²SCAN (whose gaps are usually too narrow). Each atom is taken straight to a nearby place of its kind in the reversed copy, so routes on which a group turns far, and most on which layers slide, aren't tried.", "The reference lies so high that it says little of how firmly the crystal is polar, and no depth is given for the polar well.", "A far one, in space group Cccm, lies 997 meV per atom above the crystal. It gives no polarisation, since it has no gap, or one under 0.15 eV, in r²SCAN (whose gaps are usually too narrow).", "The remaining notes are on the crystal's structure and ground state.", "The crystal lies 23 meV per atom above another structure of this formula, a measured one (COD 1551940) in space group R-3c."]}, "run_times": {"this_property": ["r²SCAN relaxation, 2 runs (10 atoms, 72 k-points): 28 s (7 steps) and 54 s (11 steps) on 4 vCPUs (AMD EPYC).", "r²SCAN relaxation, 3 runs (10 atoms): from 11 s (320 k-points, 5 steps) to 21 s (600 k-points, 6 steps) on 16 vCPUs (AMD EPYC), summing to 48 s.", "r²SCAN single point (10 atoms, 756 k-points): 50 s on 4 vCPUs (AMD EPYC).", "r²SCAN single point (10 atoms, 600 k-points): 13 s on 16 vCPUs (AMD EPYC).", "The learned potential PET-OMat, screening of polarisation-switching paths (10 atoms, 2 paths): 14 s on 4 vCPUs (Intel Xeon).", "Together these used 26 vCPU-minutes."]}}